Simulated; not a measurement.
{"formula": "Na2In2SiS6", "space_group": "Cc", "property": "an insulator's gap by self-consistent GW, the same whatever the starting functional", "method": {"name": "QSGW, starting from the crystal as relaxed in r²SCAN", "program": "VASP 6.6.1; our DFT code", "as_run": ["QSGW, by VASP on top of our DFT code's G₀W₀, on the structure that r²SCAN relaxed in our DFT code, without spin–orbit coupling or phonons. Starting from HSE06, the levels and orbitals are iterated in both G and the screening."], "by_quantity": ["band gap, least direct gap: QSGW"], "in_general": "Quasiparticle self-consistent GW iterates the levels and orbitals until they reproduce themselves, so it doesn't depend on the starting functional. Its screening lacks the attraction between electrons and holes and is too weak, so its gaps were 0.55 eV wider than measured ones on average over 154 crystals (Großmann and colleagues, 2025). Spin–orbit coupling and phonons, which both narrow gaps, are left out. Our DFT code calculates the first step and VASP the further cycles. Our own scripts extrapolate the first step in plane waves and k-points, add the cycles' change, corrected for their coarse mesh, and interpolate onto denser bands.", "caveats": ["Those differ slightly, which adds to the error of any difference between the runs, and can by itself fail a check."]}, "notes": ["QSGW, by VASP on top of our DFT code's G₀W₀, on the structure that r²SCAN relaxed in our DFT code, without spin–orbit coupling or phonons. Starting from HSE06, the levels and orbitals are iterated in both G and the screening."], "caution": "Some of these results are doubtful; see the notes after them.", "structure": {"cell": {"a": 12.023, "b": 7.901, "c": 12.318, "beta": 108.26}, "sites": [["Na", "4a", 0, 0.0718, 0], ["Na", "4a", 0.2199, 0.2915, 0.6811], ["In", "4a", 0.0433, 0.4116, 0.3175], ["In", "4a", 0.3606, 0.0524, 0.0157], ["Si", "4a", 0.2978, 0.2176, 0.2592], ["S", "4a", 0.0235, 0.279, 0.4901], ["S", "4a", 0.2235, 0.0071, 0.3188], ["S", "4a", 0.2243, 0.2354, 0.079], ["S", "4a", 0.256, 0.4432, 0.3359], ["S", "4a", 0.421, 0.2045, 0.6333], ["S", "4a", 0.4841, 0.2181, 0.3083]], "relaxed_in": "r²SCAN", "starting_structure": "a measured one from the Crystallography Open Database"}, "values": {"band_gap_by_QSGW_in_eV": 4.84, "least_direct_gap_by_QSGW_in_eV": 4.84}, "notes_on_the_results": {"notes": ["Band gap by QSGW: 4.84 eV, direct, at Γ. Other k-points, in another valley or along a flat band, lie so near an edge in energy that whether the gap is direct is too close to tell. Taken at face value, the valence band is 0.05 eV lower at the zone-boundary point k = (0.5, 0.5, −0.5) than at Γ. Here k is in the reciprocal axes of the conventional cell.", "Between the two edge states HSE06 gives a gap of 3.46 eV, one step of GW from it gives 4.40 and QSGW gives 4.84.", "Spin–orbit coupling changes r²SCAN's gap by under 0.02 eV, which isn't included."], "on_the_method": {"caveats": ["The numerical error is about ±0.10 eV, its largest part from the cycles' k-mesh."], "uncertainty_of_the_calculation": {"band gap": "0.1 eV"}}}, "run_times": {"this_calculation": ["Our DFT code, G₀W₀@HSE06 quasiparticle energies with their ground state (22 atoms, 4 k-points, 1,346 bands, 100 eV screening cutoff): 37 s on 16 vCPUs (Intel Xeon).", "Our DFT code, G₀W₀@HSE06 quasiparticle energies with their ground state (22 atoms, 15 k-points, 1,346 bands, 100 eV screening cutoff): 84 s on 60 vCPUs (AMD EPYC).", "Our DFT code, G₀W₀@r²SCAN quasiparticle energies with their ground state (22 atoms, 2 k-points, 1,346 bands, 100 eV screening cutoff): 21 s on 4 vCPUs (AMD EPYC).", "Our DFT code, G₀W₀@r²SCAN quasiparticle energies with their ground state, 2 runs (22 atoms, 2 k-points): 2.3 min (1,458 bands, 105 eV screening cutoff) and 7.0 min (2,774 bands, 165 eV screening cutoff) on 16 vCPUs (AMD EPYC).", "Our DFT code, G₀W₀@r²SCAN quasiparticle energies with their ground state (22 atoms, 2 k-points, 5,390 bands, 260 eV screening cutoff): 15 min on 60 vCPUs (AMD EPYC).", "Our DFT code, r²SCAN single point with band energies, 3 runs (22 atoms, 24 k-points): from 12 s (bands at 1 k-point) to 24 s (bands at 5 k-points) on 4 vCPUs (AMD EPYC), summing to 58 s.", "Our DFT code, r²SCAN+SOC single point with band energies (22 atoms, 24 k-points, with a search for the band edges over many further k-points): 2.8 min on 16 vCPUs (Intel Xeon)."]}}